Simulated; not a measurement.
{"formula": "Hf2ZrGe", "space_group": "Cmcm", "property": "Bader charges", "method": {"name": "r²SCAN, with Bader's analysis of the density", "program": "our DFT code", "known_error": "In our tests on over 100 crystals, our DFT code's and VASP's mean charges of an element differed by 0.01 e in the median, and by about 0.3 e at most, in perchlorates, where our DFT code's match a calculation with all the electrons."}, "notes": ["A Bader charge is not an oxidation state: in a salt it's usually smaller, and in an alloy it also counts how the atoms share the space.", "Our own script averages the atoms' charges, and gives any maximum of the density on a bond between two like atoms of a non-metal or metalloid to those atoms.", "Electrons between the atoms, as in an electride, count as an atom's unless the density has a maximum there.", "The values leave out spin–orbit coupling."], "structure": {"cell": {"a": 3.636, "b": 10.734, "c": 8.487}, "sites": [["Hf", "8f", 0, 0.1368, 0.0417], ["Zr", "4c", 0, 0.4384, 0.25], ["Ge", "4c", 0, 0.7338, 0.25]], "relaxed_in": "r²SCAN", "starting_structure": "a calculated one from the Alexandria database"}, "values": {"mean_charges_e": {"Hf": 0.52, "Zr": 0.95, "Ge": -2.0}, "mean_basin_volumes_Å3": {"Hf": 20.3, "Zr": 18.3, "Ge": 24.0}}, "ground_state": {"method": "r²SCAN", "program": "our DFT code", "energy_above_hull_meV_per_atom": 54, "magnetic_order": "none"}, "run_times": {"this_property": ["Our DFT code, r²SCAN single point with Bader charges (8 atoms, 576 k-points): 48 s on 4 vCPUs (Intel Xeon)."]}}